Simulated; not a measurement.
{"formula": "Zr4NbIn3", "space_group": "I4/mcm", "property": "relaxed structure and formation energy", "method": {"name": "r²SCAN", "program": "dft", "known_error": "On alloys and other crystals with few anions or none in our tests, it missed measured formation enthalpies by 0.05 eV per atom and volumes by 1.5% on average. Its competing phases and elements may have used any of our builds. Put on one zero, their energies agreed within 0.13 meV per atom in nine of ten, but about one magnetic run in fifty ended in another state."}, "notes": ["A learned potential took the relaxation's first steps, and DFT finished it. No distortion of lower symmetry was looked for, except any that an order of spins or orbitals brings, so the crystal may be unstable against one.", "The hull is built from a list of measured and predicted phases of these elements, in the same method. Most of those were relaxed by a learned potential and then loosely by DFT, which in a few left the potential's cell as it was.", "In our tests the cohesive energies of 22 transition metals missed by 0.4 eV per atom on average, and a compound carries its elements' errors in proportion.", "The states at the Fermi level are averaged over about 0.1 eV.", "A label such as In1 counts that element's sites, in the structure's order.", "The formation energy is relative to ω-Zr (lower in r²SCAN than its usual form), bcc Nb and tetragonal In.", "Our list of phases has no other structure of this formula, so none was compared.", "r²SCAN can give a metal moments that are too large, or that the real one lacks, and can choose the wrong order."], "structure": {"cell": {"a": 11.28, "c": 5.538}, "sites": [["Zr", "16k", 0.0787, 0.2282, 0], ["Nb", "4b", 0, 0.5, 0.25], ["In", "4a", 0, 0, 0.25], ["In", "8h", 0.1616, 0.6616, 0]], "relaxed_in": "r²SCAN", "before_relaxation": {"source": "a guess, made by putting other elements into another crystal's structure, and relaxing or resizing it with learned potentials", "space_group": "I4/mcm", "cell": {"a": 11.23, "c": 5.529}, "sites": [["Zr", "16k", 0.0782, 0.2262, 0], ["Nb", "4b", 0, 0.5, 0.25], ["In", "4a", 0, 0, 0.25], ["In", "8h", 0.1621, 0.6621, 0]]}}, "values": {"formation_energy_eV_per_atom": -0.323, "energy_above_hull_meV_per_atom": 27, "cohesive_energy_eV_per_atom": 4.87, "band_gap_eV": 0.0, "states_at_fermi_level_per_eV_per_atom": 0.57, "unenhanced_sommerfeld_coefficient_mJ_per_K2_per_mol_of_atoms": 1.35, "density_g_per_cm3": 7.56, "volume_Å3_per_atom": 22.02, "magnetic_order": "antiferromagnetic", "kind_of_order_is_decided_in_this_method": true, "net_moment_μB_per_formula_unit": 0.0, "dimensions_of_bonding": 3, "is_polar": false, "nearest_neighbours_Å": {"In–In": 2.77, "Nb–Nb": 2.77, "Nb–In": 2.93, "Zr–In": 2.98}, "neighbours": {"Zr": "6 In at 2.98 to 3.18 Å, 5 Zr (1 at 3.08, 2 at 3.29 and 2 at 3.65 Å) and 2 Nb at 3.48 Å", "Nb": "2 Nb at 2.77 Å, 4 In at 2.93 Å and 8 Zr at 3.48 Å", "In1": "2 In at 2.77 Å (180° apart) and 8 Zr at 3.05 Å", "In2": "2 Nb at 2.93 Å and 8 Zr (2 at 2.98, 2 at 3.02 and 4 at 3.18 Å)"}, "lowest_mixture_of_other_formulas": [{"formula": "Zr5In3", "space_group": "I4/mcm", "share_of_atoms": 0.5, "formation_energy_eV_per_atom": -0.375, "structure_is_by_analogy": true}, {"formula": "ZrIn", "space_group": "P4/mmm", "share_of_atoms": 0.375, "formation_energy_eV_per_atom": -0.434, "structure_is_from": "the Materials Project"}, {"formula": "Nb", "share_of_atoms": 0.125}], "energy_above_that_mixture_meV_per_atom": 27}, "notes_on_the_results": {"notes": ["The relaxed crystal is itself among the listed phases, one built by analogy with a form of Zr₄NbGa₃."]}, "run_times": {"relaxation_and_ground_state": ["The learned potential PET-MAD, first guess at the structure, which DFT may not use (16 atoms): 12 s on 4 vCPUs (Intel Xeon).", "r²SCAN single point, 2 runs (16 atoms): 14 s (160 k-points, light settings) and 19 s (24 k-points, spin-polarised) on 4 vCPUs (AMD EPYC).", "r²SCAN single point, 70 runs (spin-polarised): from 10 s to 2.5 min (both of those: 16 atoms, 160 k-points, light settings) on 16 vCPUs, summing to 54 min.", "r²SCAN relaxation, 2 runs (spin-polarised): 16 s (16 atoms, 160 k-points, 5 steps) and 1.7 min (32 atoms, 72 k-points, 4 steps) on 16 vCPUs.", "r²SCAN single point, 2 runs (16 atoms, 160 k-points, spin-polarised, light settings): 2.4 to 5.7 min each on 16 vCPUs.", "r²SCAN single point with band energies (32 atoms, 160 k-points, bands at 60 k-points, spin-polarised): 66 s on 16 vCPUs (AMD EPYC).", "Together these used 17 vCPU-hours."]}}